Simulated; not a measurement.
{"formula": "PbCo2(AsO4)2", "space_group": "R-3", "property": "band gap", "method": {"name": "HSE06, without phonons or spin–orbit coupling, but for the values that name the coupling", "program": "dft", "known_error": "In our tests on 44 magnetic insulators of 3d metals, HSE06 missed the measured gap, mostly an edge of absorption, by 0.7 eV on average, and was usually too wide."}, "notes": ["Whether the gap is direct is judged in the zone of the magnetic cell, which is twice as large as the crystal's primitive cell and folds its bands.", "Excitations within a partly filled d shell can absorb light far below this gap.", "That is with the moments along c, and is only an estimate, since a magnet's band edges may be other states in the two methods.", "The remaining notes are on the crystal's structure and ground state.", "r²SCAN+U can choose the wrong magnetic order, or give one to a crystal that really has none."], "structure": {"cell": {"a": 4.999, "c": 22.245}, "sites": [["Pb", "3a", 0, 0, 0], ["Co", "6c", 0, 0, 0.1716], ["As", "6c", 0, 0, 0.4206], ["O", "6c", 0, 0, 0.3459], ["O", "18f", -0.0014, 0.349, 0.7786]], "relaxed_in": "r²SCAN+U (U = 2.3 eV on Co)", "starting_structure": "a calculated one from the Open Quantum Materials Database"}, "values": {"band_gap_eV": 3.86, "gap_type": "direct", "least_direct_gap_eV": 3.86, "band_gap_with_spin_orbit_eV": 3.57, "sizes_of_the_largest_moments_within_atomic_spheres_μB": {"Co": 2.63}}, "ground_state": {"method": "r²SCAN+U", "program": "dft", "energy_above_hull_meV_per_atom": 12, "band_gap_eV": 3.11, "band_gap_with_spin_orbit_eV": 2.82, "magnetic_order": "antiferromagnetic"}, "notes_on_the_results": {"notes": ["The gap with spin–orbit coupling is HSE06's, less the 0.29 eV that the coupling takes from the gap in r²SCAN+U on this structure."]}, "run_times": {"this_property": ["HSE06 single point with band energies (26 atoms, 16 k-points, bands at 1 k-point, spin-polarised): 1.9 min on 16 vCPUs (Intel Xeon)."]}}